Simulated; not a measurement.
{"formula": "Fe2MnAl", "space_group": "I4mm", "property": "surface energy and work function", "of": {"face": "(0 0 1)", "terminations": ["MnAl, with 2 Fe at 1.95 Å beneath it as cut", "2 Fe, with MnAl at 1.95 Å beneath it as cut"]}, "method": {"name": "r²SCAN on a slab", "program": "dft", "known_error": "In our r²SCAN tests on four faces of Fe and Ni, work functions were 0.25 to 1.0 eV too low, and Fe's mean surface energy matched measurement; other magnets' are untested."}, "notes": ["The slab was started in the crystal's magnetic order, and no other was tried at the face.", "The surface stress is rough: in our test on one face of a metal, it went from 0.8 to 1.9 N/m with the mesh and the thickness.", "The moments are sizes, for each element's outermost atoms, however deep those lie. Each is within a sphere whose radius is about 0.4 of its atom's shortest bond, so a change in that bond at the face changes the value by that alone.", "The cut breaks 30.5 Fe–Al (2.64 Å) and 30.5 Fe–Mn (2.63 Å) bonds per nm², for the two new faces together.", "The slab's two sides differ, so its energy and stress are their means, and any pair of numbers is in the order of the terminations.", "The slab is bare and stoichiometric. A learned potential (PET-OMat) chose its cut and starting positions, from which r²SCAN relaxed it, with its middle held. A reconstruction may have been missed, and no other thickness was tried.", "The remaining notes are on the crystal's structure and ground state.", "r²SCAN puts the magnetic metals Cr, Fe and Co too low in energy beside many of their compounds, so one that has been made can seem unstable, most of all where that element is among its competing phases.", "A non-collinear magnetic order, of which none was calculated, may be lower.", "r²SCAN can give a metal moments that are too large, or that the real one lacks, and can choose the wrong order."], "caution": "The crystal's structure or ground state is in some doubt; see the notes after the results.", "values": {"mean_surface_energy_J_per_m2": 2.26, "work_function_eV": [4.53, 4.52], "mean_tensile_surface_stress_averaged_over_directions_N_per_m": 0.5, "outer_atoms_move_out_from_slab_middle_A": [{"Mn": 0.07, "Al": -0.06}, {"Fe": -0.05}], "moment_within_spheres_of_topmost_atoms_μB": [{"Mn": 3.79, "Fe": 2.57}, {"Mn": 3.36, "Fe": 2.93}], "their_moment_within_spheres_in_the_crystal_μB": [{"Mn": 3.38, "Fe": 2.53}, {"Mn": 3.38, "Fe": 2.53}]}, "structure": {"cell": {"a": 3.622, "c": 7.716}, "sites": [["Fe", "4b", 0, 0.5, 0], ["Mn", "2a", 0, 0, 0.2472], ["Al", "2a", 0, 0, 0.7484]], "relaxed_in": "r²SCAN", "starting_structure": "a calculated one from the Materials Project", "slab": {"atoms": 16, "thickness_A": 15.4, "surface_cell": {"a": 3.62, "b": 3.62, "gamma": 90.0}}}, "ground_state": {"method": "r²SCAN", "program": "dft", "energy_above_hull_meV_per_atom": 80, "magnetic_order": "antiferromagnetic"}, "notes_on_the_results": {"notes": ["Another cut of this face gives 1.99 J/m², as the mean of its two sides.", "The remaining notes are on the crystal's structure and ground state.", "The crystal's structure is within 0.1 Å of space group I4/mmm.", "The crystal's relaxation began in space group Fm-3m with 4 atoms in the primitive cell, and didn't keep that symmetry.", "Another structure of this formula, one from the Materials Project in space group F-43m, lies 71 meV per atom below the crystal."]}, "run_times": {"this_property": ["The learned potential PET-OMat, first guess at the structure, which DFT may not use (8 atoms): 7 s on 4 vCPUs (AMD EPYC).", "The learned potential PET-OMat, screening and relaxations of candidate slabs, 3 runs (at most 96 atoms): from 28 s (1 face) to 3.1 min (13 faces) on 16 vCPUs, summing to 4.5 min.", "r²SCAN relaxation in a fixed cell, 7 runs (spin-polarised, cell with vacuum): from 2.2 min (16 atoms, 100 k-points, 4 steps) to 4.1 h (64 atoms, 30 k-points, 11 steps) on 16 vCPUs, summing to 4.8 h.", "r²SCAN single point, 10 runs (spin-polarised): from 71 s (8 atoms, 2,025 k-points) to 17 min (32 atoms, 105 k-points, cell with vacuum) on 16 vCPUs, summing to 58 min.", "r²SCAN single point (64 atoms, 60 k-points, spin-polarised, cell with vacuum): 20 min on 32 vCPUs (AMD EPYC).", "Together these used 104 vCPU-hours.", "These runs were for 7 cuts of its faces together."]}}